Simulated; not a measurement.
{"formula": "AuNbS2", "space_group": "P-6m2", "property": "surface energy and work function", "of": {"face": "(1 0 -1 0)", "terminations": ["AuS2, with Nb at 0.97 Å beneath it as cut", "Nb, with AuS2 at 0.97 Å beneath it as cut"]}, "method": {"name": "r²SCAN on a slab", "program": "dft", "known_error": "In our r²SCAN tests, work functions were 0.2 eV too low on average and up to 0.7 (37 faces of 16 crystals), and five elements' mean surface energies within 21% of measurement; compounds' are untested."}, "notes": ["The surface stress is rough: in our test on one face of a metal, it went from 0.8 to 1.9 N/m with the mesh and the thickness.", "The cut breaks 7.7 Nb–Nb (3.35 Å) and 7.7 Nb–S (2.47 Å) bonds per nm², for the two new faces together.", "The slab's two sides differ, so its energy and stress are their means, and any pair of numbers is in the order of the terminations.", "The slab is bare and stoichiometric. A learned potential (PET-OMat) chose its cut and starting positions, from which r²SCAN relaxed it, with its middle held. A reconstruction may have been missed, and no other thickness was tried.", "The values leave out spin–orbit coupling."], "caution": "The crystal's structure or ground state is in some doubt; see the notes after the results.", "values": {"mean_surface_energy_J_per_m2": 1.15, "work_function_eV": [5.98, 3.72], "mean_tensile_surface_stress_averaged_over_directions_N_per_m": 0.4, "outer_atoms_move_out_from_slab_middle_A": [{"Au": -0.24, "S": 0.05}, {"Nb": -0.26}]}, "structure": {"cell": {"a": 3.351, "c": 7.725}, "sites": [["Au", "1a", 0, 0, 0], ["Nb", "1d", "1/3", "2/3", 0.5], ["S", "2g", 0, 0, 0.3006]], "relaxed_in": "r²SCAN", "starting_structure": "a calculated one, made by putting other elements into a structure from the Materials Project or the Crystallography Open Database and relaxing it with the learned potential PET-OMat", "slab": {"atoms": 20, "thickness_A": 14.5, "surface_cell": {"a": 3.35, "b": 7.72, "gamma": 90.0}}}, "ground_state": {"method": "r²SCAN", "program": "dft", "energy_above_hull_meV_per_atom": 0, "magnetic_order": "none"}, "notes_on_the_results": {"notes": ["The remaining notes are on the crystal's structure and ground state.", "The ground state's bands, in r²SCAN, touch or overlap only slightly, and that functional can close a real gap."]}, "run_times": {"this_property": ["The learned potential PET-OMat, first guess at the structure, which DFT may not use (4 atoms): 8 s on 4 vCPUs (AMD EPYC).", "The learned potential PET-OMat, screening and relaxations of candidate slabs, 3 runs (at most 112 atoms): from 30 s (1 face) to 4.7 min (12 faces) on 16 vCPUs, summing to 6.3 min.", "r²SCAN relaxation in a fixed cell, 4 runs (cell with vacuum): from 25 s (20 atoms, 55 k-points, 6 steps) to 8.4 min (48 atoms, 30 k-points, 24 steps) on 16 vCPUs, summing to 10 min.", "r²SCAN single point, 6 runs: from 30 s (16 atoms, 170 k-points, cell with vacuum) to 2.7 min (48 atoms, 63 k-points, cell with vacuum) on 16 vCPUs, summing to 6.2 min.", "r²SCAN single point, 2 runs (4 atoms): 30 s (2,737 k-points) and 51 s (2,856 k-points) on 4 vCPUs (AMD EPYC).", "Together these used 6.2 vCPU-hours.", "These runs were for 4 cuts of its faces together."]}}